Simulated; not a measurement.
{"formula": "Hf2ZrPd4As4", "space_group": "Pm", "property": "band gap", "method": {"name": "HSE06, without phonons or spin–orbit coupling, but for the values that name the coupling", "program": "dft", "known_error": "In our tests HSE06 closed several narrow gaps, of up to 0.3 eV, and an optical one of 0.75 eV. A zero can also be false where the real crystal has a lower symmetry."}, "structure": {"cell": {"a": 6.617, "b": 3.906, "c": 7.689, "beta": 90.35}, "sites": [["Hf", "1a", 0, 0, 0], ["Hf", "1b", 0.0798, 0.5, 0.3776], ["Zr", "1a", 0.5052, 0, 0.8672], ["Pd", "1a", 0.3957, 0, 0.2493], ["Pd", "1a", 0.9136, 0, 0.6247], ["Pd", "1b", 0.1789, 0.5, 0.7475], ["Pd", "1b", 0.6946, 0.5, 0.1277], ["As", "1a", 0.3177, 0, 0.5618], ["As", "1a", 0.7983, 0, 0.3139], ["As", "1b", 0.2869, 0.5, 0.062], ["As", "1b", 0.7794, 0.5, 0.8049]], "relaxed_in": "r²SCAN", "starting_structure": "a calculated one from the Open Quantum Materials Database"}, "values": {"band_gap_eV": 0.0, "band_gap_with_spin_orbit_eV": 0.0}, "ground_state": {"method": "r²SCAN", "program": "dft", "energy_above_hull_meV_per_atom": 0, "band_gap_eV": 0.0, "band_gap_with_spin_orbit_eV": 0.0, "magnetic_order": "none"}, "notes_on_the_results": {"notes": ["The valence and conduction bands overlap, by at least 0.44 eV.", "When HSE06 is made self-consistent with spin–orbit coupling, any gap is still under 0.05 eV."]}, "run_times": {"this_property": ["HSE06 single point with band energies (11 atoms, 72 k-points, bands at 10 k-points): 5.6 min on 16 vCPUs (AMD EPYC).", "HSE06+SOC single point with band energies (11 atoms, 72 k-points, bands at 1 k-point): 12 min on 32 vCPUs (AMD EPYC).", "Together these used 8.0 vCPU-hours."]}}